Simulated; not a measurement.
{"formula": "Hf3Ni2Zn9", "space_group": "Immm", "property": "orbital make-up of the electronic states", "method": {"name": "r²SCAN, with Löwdin's projections of the states", "program": "our DFT code", "known_error": "In our tests on 61 crystals, our DFT code and VASP agreed within 0.05 eV on a centre and 1 point on a share nine times in ten, but another choice of orbitals often changes a share by 10 to 60% of itself, and typically moves a centre by 0.1 eV, or by 0.3 for an early metal's d and 0.7 for a metal's p."}, "notes": ["Our DFT code projects the states on free atoms' orbitals, made orthogonal by Löwdin's method, and our own script averages over energy, so counts and shares are approximate.", "A shell's centre is the mean energy of the middle 80% of its filled states, over all its element's atoms, and its marks are the means around their 10% and 90% points. Its count includes its share of the bonds, so a formally empty shell has one too.", "In our tests against measurement (in arXiv:1505.05245 and arXiv:2007.11150), r²SCAN put the d states of Zn and Cd 1.6 to 3.2 eV too high.", "Energies are from the Fermi level, and states are counted down to −12 eV, or −17 for Hf 5d and Zn 3d. A shell may have gaps between its marks, so its centre is a mean and needn't be a level. Weight in a distant band can pull a mark far out, and the centre too.", "Densities of states are of both spins, and are converged to about 5%, except beside narrow peaks and in dips. Those at the Fermi level are averaged over about 0.1 eV, so beside a steep edge they take in its tail.", "The rest of the states lies in shells that aren't named, such as most elements' outer s, or in no orbital, as between the atoms. Most metals' empty p shells aren't projected on, so their neighbours' counts and shares take in part of that weight.", "These states are calculated without spin–orbit coupling, which would split Hf 5d."], "structure": {"cell": {"a": 4.166, "b": 9.122, "c": 10.994}, "sites": [["Hf", "2a", 0, 0, 0], ["Hf", "4i", 0, 0, 0.2946], ["Ni", "4h", 0, 0.1491, 0.5], ["Zn", "2d", 0.5, 0, 0.5], ["Zn", "8l", 0, 0.2777, 0.1368], ["Zn", "8l", 0, 0.3659, 0.3618]], "relaxed_in": "r²SCAN", "starting_structure": "a calculated one from the Alexandria database"}, "values": {"filled_shells": {"Hf 5d": {"electrons_per_atom": 3.7, "centre_eV": -2.26, "lower_mark_eV": -6.4, "upper_mark_eV": -0.4}, "Ni 3d": {"electrons_per_atom": 9.0, "centre_eV": -2.02, "lower_mark_eV": -3.2, "upper_mark_eV": -0.9}, "Zn 3d": {"electrons_per_atom": 9.9, "centre_eV": -7.49, "lower_mark_eV": -8.0, "upper_mark_eV": -6.9}}, "states_at_the_fermi_level_per_eV_per_atom": 0.4, "mean_states_per_eV_per_atom_in_ranges_from_the_fermi_level": {"−1.5 to 0 eV": 0.64, "−0.3 to 0 eV": 0.44, "0 to 0.3 eV": 0.41, "0 to 1.5 eV": 0.42}, "shares_at_the_fermi_level_percent": {"Hf 5d": 45, "Ni 3d": 16, "Zn 3d": 2, "the rest": 37}, "states_at_the_fermi_level_per_eV_per_atom_of_its_element": {"Hf 5d": 0.84, "Ni 3d": 0.44, "Zn 3d": 0.013}}, "ground_state": {"method": "r²SCAN", "program": "our DFT code", "energy_above_hull_meV_per_atom": 27, "magnetic_order": "none"}, "notes_on_the_results": {"notes": ["Within 1.5 eV of the Fermi level the density of states, per eV and atom and averaged over about 0.1 eV, is highest (0.86) at −1.40 eV. Within 1.5 eV of the Fermi level it is lowest (0.32) at the upper end of that range."]}, "run_times": {"this_property": ["Our DFT code, r²SCAN single point with density of states (14 atoms, 9×9×9 k-mesh, 17×17×17 k-mesh for the density of states): 3.2 min on 16 vCPUs (Intel Xeon)."]}}